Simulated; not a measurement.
{"material": "amorphous Al₅₆Si₃₁Ti₁₃ oxide", "family": "silicate glasses and oxynitrides", "design": {"base": "Al", "second": "Si", "second_percent": 31, "third": "Ti", "third_percent": 13, "fourth": null, "fourth_percent": 0, "nitrogen": 0}, "nominal_atomic_percent": {"Al": 20.59, "O": 63.24, "Si": 11.4, "Ti": 4.78}, "method": "One cell of this glass, which learned potentials quenched from the melt and DFT then relaxed. One cell's values scatter about the glass's. Springs kept the hot anions from pairing. So fast a quench leaves more disorder than a real glass has, and the composition may really crystallise or unmix. VASP then calculated the cells in r²SCAN+rVV10 at one k-point, without spin. A cell counts as relaxed if no force is over 0.15 eV/Å. A learned potential proposes how the ions follow a strain or a field, and directions in which it slides are pinned. That can leave one cell's modulus a fifth too high. The moduli are Voigt's averages, an upper bound. Neighbours are counted within 1.32 times the cation's usual distance to its three nearest anions, and their means are over the cations. The mean bond length averages each kind of bond's median. The formation energy is from the elements' crystals and molecules, whose runs had their own cutoff and k-meshes, with no correction. The electrons' responses are plain r²SCAN's. The spectrum is of independent electrons on a finer mesh, with the empty bands raised by HSE06's shift. Tauc's line is fitted where α is 30,000 to 200,000 per cm, and no gap is given where it ends well below the cells' lowest transitions. The index is at 633 nm, from ε∞ in a finite field, with that spectrum's dispersion.", "check_against_measurements": {"summary": "Against measurements on dense films and bulk glasses of oxides and oxynitrides, this method's mean error, and its root-mean-square error in a change, were: density 1% low and 5% (45 cases); Young's modulus 18% low and 21% (29 cases); index 1% high and 3% (34 cases); dielectric constant κ 3% low and 37% (76 cases); Tauc gap 13% low and 23% (31 cases, and 1 with no value). Over amorphous materials of all sorts, they were 1% high and 2% for 50 bond lengths, and 1% high and 13% for 53 coordination numbers. No formation energy or thermal conductivity was compared.", "properties": {"density": {"bar": "met", "least_change_taken_as_resolved": "12%"}, "Young's modulus": {"bar": "missed, with an error in a change of 21% (23% among films), against a bar of 11% and 64% for predicting no change", "least_change_taken_as_resolved": "26%"}, "refractive index": {"bar": "missed, with an error in a change of 4.1% among films, against a bar of 3.5% and 19% for predicting no change", "least_change_taken_as_resolved": "7%"}, "dielectric constant κ": {"bar": "missed, with an error in a change of 37% (45% among films), against a bar of 15% and 90% for predicting no change", "least_change_taken_as_resolved": "57%"}, "Tauc gap": {"bar": "missed, with an error in a change of 23%, against a bar of 9% and 39% for predicting no change", "least_change_taken_as_resolved": "26%"}, "mean bond length": {"bar": "missed, with an error in a change of 2.7% among films, against a bar of 2% and 22% for predicting no change", "least_change_taken_as_resolved": "4%"}, "mean coordination number": {"bar": "missed, with an error in a change of 13% (15% among films), against a bar of 10% and 69% for predicting no change", "least_change_taken_as_resolved": "17%"}}}, "atoms_in_the_cell": {"Al": 20, "O": 62, "Si": 12, "Ti": 4}, "density_g_per_cm3": 2.738, "youngs_modulus_gpa": 88.344, "mean_coordination": 4.306, "mean_bond_length_angstrom": 1.748, "formation_energy_ev_per_atom": -3.1, "static_dielectric_constant": 6.515, "refractive_index": 1.636, "tauc_gap_ev": 4.306, "bulk_modulus_gpa": 53.279, "shear_modulus_gpa": 36.099, "electronic_dielectric_constant": 2.626, "hse06_gap_between_levels_at_gamma_ev": 4.392, "failures": [], "structure_from_the_learned_potential": {"cubic_cell_side_angstrom": 10.772, "positions_angstrom": {"Al": [[2.586, 0.518, 0.846], [3.577, 3.041, 2.324], [0.278, 1.399, 9.845], [8.082, 6.183, 7.802], [1.176, 9.215, 10.11], [7.596, 0.408, 8.308], [4.844, 0.408, 6.642], [6.322, 8.691, 8.487], [5.579, 2.841, 7.42], [6.311, 6.996, 3.593], [7.293, 3.327, 9.379], [9.674, 5.657, 5.041], [4.666, 0.174, 2.972], [2.889, 0.967, 8.671], [8.139, 0.915, 0.226], [5.099, 8.361, 1.0], [9.497, 3.659, 0.421], [7.79, 5.918, 10.645], [5.296, 10.624, 10.475], [8.038, 8.676, 1.504]], "O": [[9.912, 7.288, 5.475], [1.981, 0.089, 5.21], [3.699, 9.149, 3.245], [5.066, 10.122, 1.396], [6.464, 7.848, 2.034], [8.057, 10.354, 1.298], [3.711, 0.577, 10.226], [10.469, 1.35, 5.83], [1.474, 4.485, 7.77], [1.915, 3.55, 2.165], [4.668, 10.544, 4.941], [1.054, 8.352, 3.831], [5.234, 5.679, 4.271], [1.904, 2.654, 5.791], [3.408, 1.213, 2.244], [8.152, 0.946, 4.52], [5.953, 1.304, 3.193], [7.241, 3.328, 4.339], [6.628, 7.125, 7.871], [2.127, 7.84, 9.64], [7.232, 2.283, 7.992], [0.101, 4.565, 5.633], [6.284, 5.368, 0.453], [1.83, 2.357, 9.135], [1.247, 6.954, 1.469], [10.054, 2.936, 1.85], [9.389, 0.852, 9.77], [10.285, 8.886, 10.282], [4.096, 3.394, 3.939], [4.401, 3.605, 0.911], [3.637, 7.45, 1.317], [8.064, 7.665, 10.71], [4.233, 1.758, 7.718], [0.821, 1.569, 3.483], [8.317, 5.21, 6.335], [1.344, 0.012, 9.337], [1.89, 9.644, 1.035], [9.836, 9.821, 4.768], [0.849, 8.938, 6.501], [7.988, 2.789, 0.137], [8.577, 0.044, 6.946], [5.412, 8.853, 10.056], [5.927, 1.695, 5.899], [5.772, 8.202, 4.692], [10.244, 5.47, 3.368], [7.711, 6.063, 4.041], [3.145, 10.413, 7.427], [7.936, 9.402, 8.935], [9.288, 7.867, 2.369], [9.359, 7.164, 8.462], [10.501, 3.269, 9.751], [5.554, 3.704, 9.245], [3.283, 8.491, 5.782], [6.691, 0.721, 9.964], [9.248, 5.374, 0.718], [7.989, 4.959, 9.144], [5.314, 4.233, 6.255], [1.058, 1.443, 0.8], [1.515, 4.972, 10.332], [2.823, 5.063, 5.6], [5.935, 10.248, 7.689], [4.03, 5.714, 10.006]], "Si": [[9.224, 0.333, 5.553], [0.761, 2.455, 2.142], [2.256, 9.668, 6.29], [1.198, 3.876, 9.219], [4.393, 8.951, 4.726], [1.099, 1.448, 5.06], [10.763, 8.556, 5.121], [9.034, 8.343, 9.48], [6.773, 1.757, 4.48], [4.228, 4.572, 4.99], [1.526, 4.21, 6.165], [5.024, 4.57, 10.575]], "Ti": [[10.241, 6.44, 1.982], [6.926, 4.842, 5.148], [2.547, 6.487, 10.684], [2.145, 8.342, 2.358]]}}, "structure_relaxed_by_dft": {"cubic_cell_side_angstrom": 10.77, "positions_angstrom": {"Al": [[2.582, 0.526, 0.849], [3.571, 3.041, 2.322], [0.261, 1.403, 9.843], [8.1, 6.18, 7.805], [1.185, 9.225, 10.11], [7.63, 0.405, 8.328], [4.842, 0.4, 6.655], [6.323, 8.685, 8.485], [5.581, 2.825, 7.428], [6.341, 6.987, 3.605], [7.308, 3.324, 9.375], [9.626, 5.664, 4.967], [4.666, 0.168, 2.964], [2.877, 0.972, 8.671], [8.129, 0.919, 0.23], [5.111, 8.35, 1.008], [9.479, 3.658, 0.451], [7.781, 5.924, 10.644], [5.288, 10.613, 10.468], [8.046, 8.682, 1.517]], "O": [[9.902, 7.281, 5.438], [1.983, 0.092, 5.221], [3.72, 9.158, 3.242], [5.073, 10.113, 1.392], [6.48, 7.835, 2.042], [8.073, 10.361, 1.307], [3.702, 0.574, 10.227], [10.461, 1.354, 5.831], [1.4, 4.492, 7.753], [1.906, 3.546, 2.155], [4.667, 10.544, 4.953], [1.081, 8.349, 3.828], [5.245, 5.693, 4.299], [1.891, 2.671, 5.791], [3.407, 1.216, 2.244], [8.139, 0.93, 4.536], [5.944, 1.308, 3.2], [7.243, 3.331, 4.363], [6.647, 7.121, 7.868], [2.154, 7.868, 9.621], [7.236, 2.272, 7.997], [0.076, 4.582, 5.568], [6.274, 5.371, 0.453], [1.816, 2.372, 9.123], [1.258, 6.98, 1.433], [10.035, 2.917, 1.869], [9.36, 0.857, 9.74], [10.298, 8.874, 10.295], [4.092, 3.421, 3.928], [4.386, 3.598, 0.899], [3.646, 7.431, 1.32], [8.07, 7.667, 10.722], [4.228, 1.752, 7.729], [0.836, 1.553, 3.482], [8.319, 5.194, 6.348], [1.33, 0.022, 9.331], [1.905, 9.648, 1.024], [9.851, 9.823, 4.755], [0.855, 8.919, 6.49], [7.975, 2.784, 0.146], [8.591, 0.018, 6.957], [5.418, 8.84, 10.058], [5.918, 1.696, 5.908], [5.801, 8.208, 4.687], [10.25, 5.469, 3.307], [7.734, 6.039, 4.07], [3.142, 10.404, 7.438], [7.938, 9.393, 8.948], [9.299, 7.87, 2.377], [9.375, 7.153, 8.478], [10.486, 3.267, 9.78], [5.563, 3.696, 9.243], [3.298, 8.483, 5.781], [6.689, 0.71, 9.968], [9.233, 5.372, 0.71], [7.98, 4.961, 9.144], [5.302, 4.226, 6.263], [1.049, 1.44, 0.795], [1.491, 4.996, 10.322], [2.806, 5.08, 5.603], [5.94, 10.241, 7.695], [4.027, 5.707, 9.98]], "Si": [[9.225, 0.321, 5.558], [0.753, 2.445, 2.145], [2.263, 9.658, 6.29], [1.17, 3.889, 9.214], [4.411, 8.948, 4.727], [1.1, 1.45, 5.065], [10.769, 8.549, 5.105], [9.041, 8.338, 9.491], [6.768, 1.755, 4.491], [4.217, 4.585, 4.999], [1.488, 4.228, 6.144], [5.02, 4.566, 10.565]], "Ti": [[10.249, 6.457, 1.933], [6.919, 4.831, 5.197], [2.55, 6.501, 10.655], [2.156, 8.335, 2.348]]}}, "run_times": ["melt and quench on the learned potential PET-MAD-S 1.6 (with VASP's single points, to correct its pressure), 6 runs (98 to 103 atoms): 8,075 to 8,792 s each on 4 vCPUs (AMD EPYC).", "r²SCAN+rVV10 relaxation in VASP, 6 runs (98 to 103 atoms): 408 to 978 s each on 16 vCPUs (AMD EPYC, Intel Xeon).", "r²SCAN response to a field in VASP, 4 runs (98 atoms): 1,452 to 1,638 s each on 16 vCPUs (AMD EPYC).", "r²SCAN+rVV10 force constants in VASP, 4 runs (98 atoms): 586 to 743 s each on 16 vCPUs (AMD EPYC, Intel Xeon).", "r²SCAN+rVV10 elastic constants in VASP, 6 runs (98 to 103 atoms): 704 to 1,119 s each on 16 vCPUs (AMD EPYC, Intel Xeon).", "HSE06 levels in VASP, 4 runs (98 atoms): 145 to 211 s each on 16 vCPUs (AMD EPYC).", "r²SCAN optical spectrum in VASP, 4 runs (98 atoms): 452 to 644 s each on 16 vCPUs (AMD EPYC, Intel Xeon).", "r²SCAN response to a field in VASP (again, by damped steps, as the Born charges had missed their sum rule) (98 atoms): 1,189 s on 16 vCPUs (Intel Xeon)."]}